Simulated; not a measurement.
{"formula": "LiCd2GaSe4", "space_group": "I-4", "property": "refractive index and optical absorption", "method": {"name": "r²SCAN+rVV10 by independent particles, moved to HSE06's gap, without excitons, local fields, phonons or spin–orbit coupling", "program": "dft", "known_error": "In our tests on 54 crystals with direct gaps over 1.2 eV, it missed the refractive index measured below the gap by 3% on average, while Abbe numbers were about a quarter too high, and absorption near the edge was often only half the measured."}, "notes": ["The onsets share the error of HSE06's gap. In our tests on 150 semiconductors to which it gave 1 to 4 eV, HSE06 missed the measured gap by 0.3 eV on average, and was up to about 1 eV too narrow in ionic ones.", "The remaining notes are on the crystal's structure and ground state.", "The gap in r²SCAN+rVV10 is typically 20 to 30% too narrow, by our tests."], "caution": "Some of these results are doubtful; see the notes after them.", "values": {"refractive_index_at_long_wavelengths": 2.41, "electronic_permittivity": 5.79, "refractive_index_at_589_nm": 2.61, "refractive_index_at_589_nm_by_polarisation": {"across c": 2.62, "along c": 2.6}, "birefringence_at_long_wavelengths": 0.016, "birefringence_at_589_nm": 0.024, "abbe_number": null, "onset_of_direct_absorption_at_1_per_μm_eV": 2.32, "onset_above_band_gap_eV": 0.03, "onset_of_direct_absorption_at_10_per_μm_eV": 3.41, "direct_absorption_at_589_nm_per_μm": 0, "efficiency_of_an_ideal_solar_cell_0.5_μm_thick_by_direct_absorption_percent": 15.6}, "structure": {"cell": {"a": 5.875, "c": 11.77}, "sites": [["Li", "2a", 0, 0, 0], ["Cd", "2b", 0, 0, 0.5], ["Cd", "2c", 0, 0.5, 0.25], ["Ga", "2d", 0, 0.5, 0.75], ["Se", "8g", 0.2214, 0.2573, 0.8728]], "relaxed_in": "r²SCAN+rVV10", "starting_structure": "a calculated one from the Alexandria database"}, "ground_state": {"method": "r²SCAN+rVV10", "program": "dft", "energy_above_hull_meV_per_atom": 2, "magnetic_order": "none"}, "notes_on_the_results": {"notes": ["Every transition is moved up by 0.51 eV, which makes the least direct gap 2.29 eV, as in HSE06. That is also its band gap.", "The transition across r²SCAN+rVV10's least direct gap, at Γ, is allowed: its Kane energy 2|p|²/m is 5.96 eV, as a mean over polarisations (8.9 across c and 0.00 along c). That is summed over the 2 transitions within about 0.03 eV of the lowest. Another strong transition lies only 0.03 eV higher, and isn't counted.", "The polarisations' onsets lie close together: their spread, from where one reaches 1 per μm to where all do, is 0.03 eV.", "Up to 9 eV, the mean ε₂, smoothed by 0.1 eV, has peaks of 8.6 at 5.7 eV and 7.9 at 7.7 eV.", "The mean index rises by 0.1859 from 656 to 486 nm, for an Abbe number of 8.7, which doesn't count, since the crystal absorbs at or near those wavelengths.", "Sunlight (AM1.5G) offers 9.1 mA/cm² above the band gap of 2.29 eV, of which a film 500 nm thick on a mirror, with no reflection at its front, absorbs 8.5. With only the radiative loss of a perfect absorber with that gap, a film's efficiency would be 15.6%.", "Spin–orbit coupling, which is left out, narrows the least direct gap by 0.14 eV, and may move the onsets by as much."]}, "run_times": {"this_property": ["HSE06 single point with band energies (8 atoms, 4×4×4 k-mesh, bands at 1 k-point): 18 s on 16 vCPUs (AMD EPYC).", "r²SCAN+rVV10 single point with independent-particle optics (8 atoms, 75 k-points, 98 bands, k·p interpolation between the k-points): 42 s on 4 vCPUs (Intel Xeon).", "r²SCAN+rVV10 single point with independent-particle optics (8 atoms, 75 k-points, 1 k-point for the optics, 15 empty bands): 38 s on 4 vCPUs (Intel Xeon).", "Together these used 10 vCPU-minutes."]}}